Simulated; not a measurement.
{"material": "amorphous SiO₂/largely crystalline HfO₂ with an oxide layer of 75% Y and 25% Ga", "family": "dipole layers between amorphous silica and largely crystalline hafnia", "design": {"dopant": "Ga", "codopant": "Y", "share": 75}, "added_cations_1e14_per_cm2": {"Ga": 1.81, "Y": 5.44}, "method": "Learned potentials made this structure. NEP89 quenched the two films, and PET-MAD relaxed them, and then, with every mass set to 25 u, melted the middle of the stack at 5000 K, held it at 3200 K for 4.5 ps, cooled it to 1400 K in 9 ps and then to 100 K, and relaxed it. r²SCAN at 500 eV (PAW, Γ point, dipole correction) then relaxed it for up to 12 steps, towards 0.12 eV/Å. Atoms tagged 0 stayed where the potentials put them, and those tagged 2 moved as one body. The undoped stacks' and crystalline oxides' values were calculated beforehand in the DFT code, with the same PAW files. A threshold shift is the vacuum step of a blank, which is the same stack with a layer of HfO₂, less this stack's.", "check_against_measurements": "This method missed its check: for six elements, differences between mean shifts were 0.32 V off, where 0.25 was allowed and predicting no change gives 0.44. That supports a large change's direction, and not its size. The other quantities are unchecked. No measured shift was compared for Ga. Measured with Y alone, in other stacks: −0.14 V for 0.1 nm of its oxide, and −0.22 V for 0.7 nm (Zheng et al., IEEE Transactions on Electron Devices, 2022).", "limits": "There is no silicon channel, gate metal or fixed charge, and the layer was put at the interface by hand. The potentials have no explicit long-range electrostatics. PET-MAD's energies favour large dipoles more than r²SCAN's do, so it probably exaggerates differences between layers. The slab's free faces can set its gap. The melt's height is fixed by an assumed volume for each oxide, which the added thickness mostly repeats.", "note": "This is one small glass. Its step scatters from glass to glass by 0.6 to 1.2 V, depending on the layer, so only the mean of many is a prediction. A state's shares are as the DFT code divides it among the atoms, and another division would give other shares.", "zero_of_the_shifts": "The blank only adds HfO₂ to HfO₂, which should shift nothing, yet its vacuum step lies 0.26 ± 0.05 V from that of the stack with no layer, for an unknown cause. So the zero of these shifts is unsure by about that much, and those from the blank were mostly more negative than the measured ones. This layer's mean shift is negative from the blank and positive from the stack with no layer, so the calculation doesn't show which way it moves a threshold.", "threshold_shift_of_all_cells_V": {"mean": -0.229, "standard_error": 0.067, "cells": 128, "mean_from_the_stack_with_no_layer": 0.036}, "r2SCAN": {"vacuum_step_hafnia_less_silica_eV": -1.491, "slab_gap_eV": 3.892, "highest_filled_state_shares": {"Si": 0.0, "O": 0.93, "Hf": 0.05, "Y": 0.0, "Ga": 0.02}, "lowest_empty_state_shares": {"Si": 0.0, "O": 0.43, "Hf": 0.56, "Y": 0.01, "Ga": 0.0}, "threshold_shift_V": 0.25, "largest_force_left_eV_per_angstrom": 0.105, "dopants": {"Ga": {"effective_coordination_number": 4.24, "oxygen_bond_angstrom": 1.896, "share_of_its_oxygens_on_Si": 0.44, "share_of_its_oxygens_on_Hf": 0.56}, "Y": {"effective_coordination_number": 4.83, "oxygen_bond_angstrom": 2.235, "share_of_its_oxygens_on_Si": 0.54, "share_of_its_oxygens_on_Hf": 0.54}}, "Si_O_Si_bridges": 41, "oxygens_on_one_Si": 14, "O_O_bonds": 0}, "structure_from_the_learned_potentials": {"cell_angstrom": [10.5, 10.5, 29.0], "elements": "Si Si O O O O Si Si O Si Si Si O O Si O O O O O Si Si Si O Si Si O O Si Si O Si O O O O O Si Si O O O O O O O O O O O Si O Si O O O Si O O O Si O O O O O O O O Si Si O O O O O Hf Hf Hf O O O Hf O O O O O Hf O Hf O Hf O O O O Hf O O Hf O Hf Hf Hf O O Hf Hf O Hf O O O O O Hf O O O O O Hf Hf Hf O Hf O Hf O O O O O O Hf O O O O O Hf O Hf Y O Y Ga Y Ga O Y Y O O O O O O O O O Y O", "tags": "11101110100010000010101010011111000100001110011001001010010111100110010111211111121212222121212112221222111211222212111221212112221111222222112111111111111111111111", "positions_angstrom": [[2.371, 9.836, 14.624], [7.978, 1.156, 9.244], [1.939, 5.756, 9.642], [2.651, 1.291, 7.287], [0.836, 9.646, 14.169], [9.523, 8.882, 11.883], [3.74, 7.917, 12.45], [8.625, 1.405, 6.178], [6.6, 4.389, 11.434], [2.862, 2.906, 7.218], [1.826, 6.92, 8.57], [10.411, 3.842, 6.128], [2.692, 6.713, 12.629], [6.499, 3.457, 7.451], [7.624, 4.631, 7.495], [4.256, 3.054, 6.296], [7.015, 5.874, 6.671], [8.949, 10.359, 5.755], [3.436, 9.128, 13.556], [7.37, 8.236, 5.629], [7.688, 0.722, 12.081], [3.783, 0.12, 7.325], [2.374, 4.228, 9.917], [3.461, 9.398, 6.294], [8.029, 8.385, 11.766], [7.291, 8.768, 8.836], [8.755, 1.414, 7.821], [2.922, 4.436, 13.946], [8.708, 2.272, 14.406], [7.703, 3.959, 10.361], [8.193, 3.597, 13.744], [2.432, 5.108, 12.571], [2.096, 7.242, 5.424], [6.136, 8.044, 7.946], [7.091, 1.838, 5.692], [0.828, 4.85, 12.348], [9.135, 4.276, 7.041], [0.604, 6.722, 5.912], [6.324, 7.329, 6.482], [3.176, 3.6, 8.676], [2.879, 0.878, 14.411], [1.142, 1.831, 17.065], [7.264, 2.505, 9.712], [7.843, 4.937, 9.059], [9.776, 2.42, 5.546], [7.524, 8.048, 10.252], [1.648, 8.352, 9.318], [1.421, 3.504, 6.711], [3.222, 7.095, 7.747], [9.165, 3.779, 11.076], [3.409, 7.758, 6.269], [8.639, 8.682, 7.876], [6.44, 6.878, 13.68], [4.869, 7.239, 5.76], [3.736, 8.551, 10.976], [10.0, 7.893, 5.647], [8.78, 8.806, 6.228], [1.975, 10.457, 10.85], [7.026, 10.352, 9.083], [5.23, 7.504, 12.792], [0.186, 3.541, 11.562], [6.622, 7.632, 15.071], [1.042, 3.353, 10.171], [5.224, 0.85, 7.1], [3.758, 9.966, 8.786], [5.985, 5.343, 14.002], [3.205, 4.365, 11.32], [0.204, 5.249, 5.291], [0.657, 6.54, 7.529], [2.753, 9.392, 9.955], [5.748, 2.313, 6.579], [8.711, 0.806, 10.751], [7.958, 1.986, 15.861], [6.532, 2.215, 20.031], [7.961, 2.427, 23.704], [6.726, 0.575, 17.981], [5.271, 7.745, 19.516], [5.384, 3.987, 19.414], [2.288, 5.946, 18.148], [1.025, 4.343, 18.045], [8.972, 6.254, 19.917], [2.711, 5.932, 23.697], [10.156, 7.811, 19.494], [10.402, 2.43, 23.646], [9.316, 1.606, 18.75], [7.963, 5.926, 23.699], [2.704, 9.431, 23.701], [10.356, 7.682, 21.69], [9.107, 7.679, 23.276], [3.061, 3.487, 16.416], [6.52, 9.427, 22.176], [1.02, 2.527, 19.983], [9.108, 0.676, 23.278], [9.193, 9.644, 19.807], [7.633, 4.173, 21.887], [10.186, 2.231, 15.056], [0.37, 10.052, 17.73], [3.854, 0.678, 23.276], [5.106, 0.677, 21.692], [7.636, 0.674, 21.89], [2.588, 2.721, 18.225], [5.107, 7.676, 21.69], [3.854, 7.68, 23.273], [3.857, 4.179, 23.278], [4.797, 0.72, 19.305], [3.149, 6.379, 16.467], [5.79, 0.134, 15.409], [1.271, 5.932, 22.17], [7.813, 0.565, 19.636], [6.094, 5.84, 20.014], [6.521, 5.926, 22.175], [7.634, 7.678, 21.888], [5.106, 4.177, 21.693], [10.358, 0.678, 21.691], [1.256, 9.206, 20.061], [10.403, 5.931, 23.644], [9.753, 1.164, 16.793], [3.619, 4.636, 18.824], [6.326, 9.57, 20.091], [2.384, 7.682, 21.882], [2.386, 0.681, 21.885], [0.974, 6.007, 20.01], [6.52, 2.424, 22.176], [0.512, 0.572, 19.543], [1.268, 9.431, 22.171], [4.545, 9.381, 18.315], [2.522, 9.134, 18.173], [10.398, 9.431, 23.646], [1.271, 2.43, 22.173], [2.709, 2.431, 23.702], [9.01, 7.587, 17.605], [3.987, 2.482, 19.836], [2.586, 0.526, 19.009], [6.429, 7.28, 17.959], [5.145, 9.427, 23.644], [9.108, 4.175, 23.274], [5.151, 2.427, 23.65], [5.153, 5.931, 23.65], [7.956, 9.427, 23.709], [2.385, 4.18, 21.887], [4.338, 1.542, 17.523], [10.16, 4.434, 19.513], [10.357, 4.176, 21.688], [5.945, 1.986, 16.391], [1.793, 2.735, 14.88], [1.057, 7.613, 17.902], [10.449, 8.524, 16.154], [6.466, 3.712, 13.128], [6.891, 9.069, 16.581], [7.91, 6.175, 18.338], [3.345, 7.427, 19.178], [0.278, 0.084, 12.131], [4.977, 0.58, 13.576], [8.588, 4.459, 18.271], [2.429, 9.258, 16.128], [6.418, 1.688, 12.279], [8.692, 0.983, 13.35], [5.828, 3.823, 17.399], [7.747, 7.122, 12.743], [0.505, 2.287, 12.523], [8.898, 9.975, 16.068], [5.414, 2.73, 14.53], [4.455, 4.928, 15.668], [7.062, 9.717, 12.238]]}, "structure_after_r2SCAN": {"cell_angstrom": [10.5, 10.5, 29.0], "elements": "Si Si O O O O Si Si O Si Si Si O O Si O O O O O Si Si Si O Si Si O O Si Si O Si O O O O O Si Si O O O O O O O O O O O Si O Si O O O Si O O O Si O O O O O O O O Si Si O O O O O Hf Hf Hf O O O Hf O O O O O Hf O Hf O Hf O O O O Hf O O Hf O Hf Hf Hf O O Hf Hf O Hf O O O O O Hf O O O O O Hf Hf Hf O Hf O Hf O O O O O O Hf O O O O O Hf O Hf Y O Y Ga Y Ga O Y Y O O O O O O O O O Y O", "tags": "11101110100010000010101010011111000100001110011001001010010111100110010111211111121212222121212112221222111211222212111221212112221111222222112111111111111111111111", "positions_angstrom": [[2.525, 9.625, 14.493], [7.998, 1.138, 9.234], [1.947, 5.765, 9.649], [2.651, 1.291, 7.287], [0.984, 9.436, 14.063], [9.567, 8.787, 11.795], [3.792, 7.726, 12.315], [8.625, 1.405, 6.178], [6.631, 4.315, 11.426], [2.862, 2.906, 7.218], [1.826, 6.92, 8.57], [10.411, 3.842, 6.128], [2.654, 6.625, 12.604], [6.499, 3.457, 7.451], [7.624, 4.631, 7.495], [4.256, 3.054, 6.296], [7.015, 5.874, 6.671], [8.949, 10.359, 5.755], [3.612, 8.952, 13.422], [7.37, 8.236, 5.629], [7.788, 0.597, 12.018], [3.783, 0.12, 7.325], [2.366, 4.229, 9.9], [3.461, 9.398, 6.294], [8.074, 8.283, 11.707], [7.291, 8.768, 8.836], [8.755, 1.414, 7.821], [2.993, 4.323, 13.912], [8.864, 2.084, 14.339], [7.725, 3.929, 10.336], [8.337, 3.416, 13.711], [2.446, 5.009, 12.57], [2.096, 7.242, 5.424], [6.136, 8.044, 7.946], [7.091, 1.838, 5.692], [0.841, 4.732, 12.38], [9.135, 4.276, 7.041], [0.604, 6.722, 5.912], [6.324, 7.329, 6.482], [3.176, 3.6, 8.676], [3.01, 0.676, 14.303], [1.336, 1.517, 16.94], [7.286, 2.481, 9.692], [7.843, 4.937, 9.059], [9.776, 2.42, 5.546], [7.532, 7.986, 10.207], [1.624, 8.366, 9.281], [1.421, 3.504, 6.711], [3.222, 7.095, 7.747], [9.181, 3.733, 11.05], [3.409, 7.758, 6.269], [8.639, 8.682, 7.876], [6.456, 6.683, 13.522], [4.869, 7.239, 5.76], [3.755, 8.368, 10.848], [10.0, 7.893, 5.647], [8.78, 8.806, 6.228], [2.096, 10.382, 10.902], [7.026, 10.352, 9.083], [5.249, 7.154, 12.544], [0.196, 3.465, 11.528], [6.506, 7.523, 14.874], [1.034, 3.353, 10.122], [5.224, 0.85, 7.1], [3.758, 9.966, 8.786], [6.144, 5.146, 13.953], [3.206, 4.309, 11.293], [0.204, 5.249, 5.291], [0.657, 6.54, 7.529], [2.786, 9.328, 9.933], [5.748, 2.313, 6.579], [8.78, 0.738, 10.684], [8.139, 1.729, 15.782], [6.722, 1.9, 19.866], [8.138, 2.09, 23.523], [6.888, 0.28, 17.82], [5.466, 7.418, 19.328], [5.556, 3.67, 19.285], [2.466, 5.63, 18.036], [1.185, 4.045, 17.853], [9.15, 5.914, 19.729], [2.888, 5.594, 23.517], [10.322, 7.482, 19.321], [10.579, 2.092, 23.466], [9.499, 1.275, 18.584], [8.14, 5.588, 23.518], [2.881, 9.093, 23.521], [10.533, 7.345, 21.51], [9.284, 7.341, 23.096], [3.254, 3.234, 16.313], [6.697, 9.089, 21.996], [1.209, 2.202, 19.801], [9.285, 0.338, 23.098], [9.368, 9.314, 19.604], [7.81, 3.836, 21.707], [10.357, 1.99, 14.949], [0.562, 9.741, 17.548], [4.031, 0.34, 23.096], [5.283, 0.339, 21.512], [7.813, 0.337, 21.71], [2.779, 2.407, 18.093], [5.284, 7.338, 21.509], [4.031, 7.342, 23.093], [4.034, 3.841, 23.098], [4.961, 0.382, 19.138], [3.373, 6.155, 16.408], [5.951, -0.065, 15.254], [1.448, 5.594, 21.99], [7.989, 0.244, 19.46], [6.286, 5.52, 19.848], [6.698, 5.588, 21.995], [7.812, 7.341, 21.708], [5.283, 3.84, 21.513], [10.535, 0.34, 21.51], [1.428, 8.868, 19.881], [10.58, 5.593, 23.463], [9.945, 0.845, 16.634], [3.78, 4.316, 18.729], [6.513, 9.231, 19.903], [2.561, 7.345, 21.702], [2.563, 0.344, 21.705], [1.151, 5.677, 19.842], [6.697, 2.086, 21.996], [0.712, 0.235, 19.353], [1.445, 9.094, 21.991], [4.757, 9.045, 18.102], [2.722, 8.793, 17.989], [10.576, 9.094, 23.466], [1.448, 2.093, 21.993], [2.886, 2.093, 23.522], [9.192, 7.258, 17.427], [4.17, 2.142, 19.695], [2.791, 0.163, 18.859], [6.603, 6.924, 17.762], [5.322, 9.089, 23.464], [9.285, 3.838, 23.094], [5.328, 2.089, 23.47], [5.33, 5.593, 23.469], [8.133, 9.09, 23.529], [2.562, 3.843, 21.707], [4.514, 1.253, 17.38], [10.339, 4.099, 19.325], [10.534, 3.839, 21.508], [6.121, 1.736, 16.272], [1.955, 2.549, 14.798], [1.234, 7.298, 17.737], [10.619, 8.206, 15.998], [6.61, 3.527, 13.073], [7.003, 8.811, 16.43], [8.103, 5.837, 18.131], [3.534, 7.125, 19.054], [0.357, -0.042, 12.108], [5.102, 0.403, 13.446], [8.771, 4.118, 18.084], [2.621, 8.982, 15.962], [6.544, 1.589, 12.218], [8.799, 0.799, 13.284], [5.994, 3.559, 17.282], [7.797, 6.997, 12.65], [0.526, 2.164, 12.413], [9.051, 9.663, 15.928], [5.545, 2.539, 14.461], [4.648, 4.703, 15.594], [7.105, 9.612, 12.181]]}, "run_times": ["melt and quench of 2 cells with the learned potential PET-MAD, 64 runs (164 atoms): 2,831 to 5,038 s each on 4 vCPUs (AMD EPYC, Intel Xeon).", "r²SCAN relaxation, 128 runs (164 atoms): 103 to 878 s each on 16 vCPUs (AMD EPYC, Intel Xeon).", "HSE06 single point, 4 runs (164 atoms): 434 to 702 s each on 16 vCPUs (AMD EPYC, Intel Xeon)."]}